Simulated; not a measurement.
{"formula": "Sb2Te3", "space_group": "R-3m", "property": "a dopant's or impurity's charge states, levels and formation energy", "of": {"defect": "Pd on Sb's site"}, "series": ["Guests on Sb's site in Sb2Te3 (R-3m)", "Pd on Sb's site in different crystals"], "results": {"r²SCAN+rVV10": {"method": {"name": "r²SCAN+rVV10 supercell at one k-point, searched from several starting structures in PBEsol, corrected for its size, and set against HSE06's band edges, with the energies of the states that are stable or nearly so from a larger supercell of 95 atoms at four k-points", "program": "VASP 6.6.1 for the supercells and the alignment of the band edges, and our DFT code for the host's permittivities, gap in HSE06 and competing phases, with our own scripts for the search, the relaxations and the size correction", "known_error": "As it's run here, against 33 measured levels of 4d and 5d metals on a site (21 in Si or Ge), this method was 0.18 eV off on average, or 14% of the gap (35% at worst), and mostly too high, where guessing mid-gap is 26% off. Any that it didn't find in the gap (5) count as at its edge. That passed our mark. For impurities of all sorts it missed our pass mark in Ge, since it lacked over a fifth of the levels and it often mistook the change from one guest to another: 29 levels were 24% of the gap off on average, and mostly too high. The tests of the method as it's run here weren't blind: the calculation, and our rules for which values count, were refined after results on those cases had been seen, though nothing was fitted to them. Formation energies were checked only for 8 interstitial 3d metals in Si, and were 0.43 eV (16%) from measured ones on average, and mostly too low.", "formation_energies": "They are VASP's, all shifted by under 0.01 eV, which is our DFT code's difference from it on single points at a charge of −1, each with its own elements. That is because VASP's PAW files here are lighter."}, "values": {"host_band_gap_in_HSE06_eV": 0.43, "stable_charges": [0, -1, -3], "further_charges_may_be_stable": true, "transition_levels": [{"charges": "0/-1", "above_valence_band_eV": null, "below_conduction_band_eV": null}, {"charges": "-1/-3", "above_valence_band_eV": 0.26, "below_conduction_band_eV": 0.17}], "formation_energy_with_fermi_level_at_valence_band_top_eV": {"0": null, "-1": 1.01, "-2": 1.29, "-3": 1.54}, "formation_energy_with_fermi_level_in_mid_gap_eV": 0.8, "growth_for_these_energies": {"favours_the_defect": "most", "chemical_potentials_from_elements_at_0_K_eV": {"Pd": -0.87, "Sb": -0.2}, "in_equilibrium_with": ["solid PdTe₂ from the Materials Project", "solid PdSbTe from the Materials Project"]}}, "bader_charges": {"method": "Bader's partition of r²SCAN+rVV10's density in our DFT code, on VASP's structures and spins, in units of e. They are usually much smaller than formal charges.", "by_the_cell's_charge": {"−1": {"guest": -0.07, "atom_that_it_replaces": 0.59, "nearest_neighbours": [{"element": "Te", "count": 6, "mean_charge": -0.35, "in_the_perfect_crystal": -0.42}]}, "−3": {"guest": -0.29, "atom_that_it_replaces": 0.59, "nearest_neighbours": [{"element": "Sb", "count": 2, "mean_charge": 0.55, "in_the_perfect_crystal": 0.59}, {"element": "Te", "count": 3, "mean_charge": -0.34, "in_the_perfect_crystal": -0.4}]}}}, "second_code": {"method": "Our DFT code repeated the stable states in r²SCAN+rVV10 as single points on VASP's structures and spins, with its own PAW files and its own energies of the elements. It then searched each for a lower electronic state, with the spin free and the atoms held. The structures, the band edges, any change in a larger supercell and any hydrogen-like estimate are taken from the first calculation, so those aren't checked.", "levels_above_valence_band": {"(−1/−3)": {"VASP_eV": 0.26, "dft_eV": 0.26, "difference_as_percent_of_the_gap": 0.5}}, "formation_energy_from_the_elements_in_mid_gap": {"VASP_eV": 0.12, "dft_eV": 0.13, "difference_as_percent": 2.4}, "search_by_charge": {"−1": "It found no state more than 0.05 eV lower.", "−3": "It found no state more than 0.05 eV lower."}}}, "HSE06": {"method": {"name": "HSE06 supercell at one k-point, with the atoms relaxed from where r²SCAN+rVV10 left them after a search in PBEsol, and corrected for its size, with r²SCAN+rVV10's changes of energy in a larger supercell of 95 atoms at four k-points", "program": "Our DFT code, after the semilocal runs in VASP 6.6.1, with our own scripts for the search, the relaxations and the size correction", "known_error": "As it's run here, against 33 measured levels of 4d and 5d metals on a site (21 in Si or Ge), this method was 0.12 eV off on average, or 10% of the gap (32% at worst), and mostly too high, where guessing mid-gap is 26% off. Any that it didn't find in the gap (6) count as at its edge. That passed our mark. For impurities of all sorts it missed our pass mark in Ge, since it lacked over a fifth of the levels and it often mistook the change from one guest to another: 30 levels were 24% of the gap off on average, and mostly too high. The tests of the method as it's run here weren't blind: the calculation, and our rules for which values count, were refined after results on those cases had been seen, though nothing was fitted to them."}, "values": {"host_band_gap_eV": 0.47, "stable_charges": [0, -1, -3], "further_charges_may_be_stable": true, "transition_levels": [{"charges": "0/-1", "above_valence_band_eV": null, "below_conduction_band_eV": null}, {"charges": "-1/-3", "above_valence_band_eV": 0.25, "below_conduction_band_eV": 0.22}]}}, "DD-RSH-CAM": {"method": {"name": "DD-RSH-CAM supercell at one k-point, with the atoms relaxed from where r²SCAN+rVV10 left them after a search in PBEsol, and corrected for its size, with r²SCAN+rVV10's changes of energy in a larger supercell of 95 atoms at four k-points", "program": "Our DFT code, after the semilocal runs in VASP 6.6.1, with our own scripts for the search, the relaxations and the size correction", "known_error": "As it's run here, against 31 measured levels of 4d and 5d metals on a site (21 in Si or Ge), this method was 0.17 eV off on average, or 13% of the gap (32% at worst), and mostly too high, where guessing mid-gap is 25% off. Any that it didn't find in the gap (6) count as at its edge. That passed our mark. It gave no value for 2 more. For impurities of all sorts it missed our pass mark in Ge, since it lacked over a fifth of the levels and it often mistook the change from one guest to another: 30 levels were 23% of the gap off on average, and mostly too high. The tests of the method as it's run here weren't blind: the calculation, and our rules for which values count, were refined after results on those cases had been seen, though nothing was fitted to them."}, "values": {"host_band_gap_eV": 0.28, "stable_charges": [0, -1, -2, -3], "further_charges_may_be_stable": true, "transition_levels": [{"charges": "0/-1", "above_valence_band_eV": null, "below_conduction_band_eV": null}, {"charges": "-1/-2", "above_valence_band_eV": 0.14, "below_conduction_band_eV": 0.14}, {"charges": "-2/-3", "above_valence_band_eV": 0.19, "below_conduction_band_eV": 0.09}]}}}, "agreement": "The functionals r²SCAN+rVV10, HSE06 and DD-RSH-CAM agree that this defect can turn negative (an acceptor level), but not on its charges: in r²SCAN+rVV10 and HSE06 it is stable at a charge of 0, −1 and −3; in DD-RSH-CAM at 0, −1, −2 and −3. A level counts here however deep it is, and needn't dope the crystal. Further charges may be stable in each. The one level that can be compared is (−1/−3): r²SCAN+rVV10 and HSE06 put it 60% and 53% of the way up their gaps, and differ by 7% of the gap. Levels that aren't settled in r²SCAN+rVV10, HSE06 and DD-RSH-CAM are left out of this comparison, and may differ more. These results aren't independent: the hybrids start from r²SCAN+rVV10's structures and spins, or from each other's, and try no other charge, and r²SCAN+rVV10 takes HSE06's band edges.", "formation_energy_from_the_elements_in_mid_gap": {"about": "The guest comes from its element at 0 K, and any atom that it replaces returns to its own, so no compound limits their chemical potentials. The Fermi level is in the middle of HSE06's gap, and each method has its own lowest charge there. The elements have r²SCAN's structures and magnetic orders in each method, but for weak moments and moves worth under 0.05 eV, and any change that r²SCAN found in a larger supercell is added in each. Unless it's noted otherwise, the r²SCAN and rev-vdW-DF2 values are VASP's, shifted by our DFT code's difference from it on single points in r²SCAN. The HSE06 value comes from the same code and supercells as its levels, with no dispersion forces. The rev-vdW-DF2 value comes from single points in VASP on r²SCAN's structures and spins, at each charge within 0.5 eV of the lowest in r²SCAN. HSE06's and rev-vdW-DF2's formation energies haven't been checked against measurements.", "r²SCAN+rVV10": {"program": "VASP, shifted towards our DFT code", "charge": -1, "energy_eV": 0.13}, "HSE06": {"no_value": "It isn't settled in this method."}, "rev-vdW-DF2": {"program": "VASP, shifted towards our DFT code", "charge": -1, "energy_eV": 0.15}, "agreement": {"on_the_sign": "they agree", "spread_eV": 0.02, "spread_as_percent_of_the_mean_size": 14}}, "explaining_quantities": {"about": "These are for the first supercell, and the charges that came out stable, except those whose energy is only an estimate. Each functional relaxes from the last one's structure, and stops once it's predicted to gain under 8 meV more (16 in r²SCAN, after its first step), so distances may be a few hundredths of an Å off its own minimum, or still the last one's. One k-point can split bonds that should be equal, by as much as 6% for a soft centre in a narrow gap, and so a splitting of that size doesn't show a real distortion. A guest's move off its site may be false too. Orbitals are Kohn–Sham ones at the supercell's one k-point, which misses the band edges, and count from that functional's own valence-band top with no correction for the cell's charge, so they aren't transition levels. The nearest atoms needn't all be bonded.", "host_band_edges_on_r²SCAN+rVV10's_structure_with_the_mean_potentials_aligned": {"r²SCAN+rVV10": {"valence_band_top_eV": 0.0, "conduction_band_bottom_eV": 0.26}, "HSE06": {"valence_band_top_eV": -0.16, "conduction_band_bottom_eV": 0.27}}, "host_static_permittivity_in_r²SCAN_principal_values": [32.1, 232.4, 232.4], "r²SCAN+rVV10": {"moments_and_shares": "within VASP's atomic spheres", "nearest_atoms_of_the_replaced_atom_Å": {"Te": [2.98, 3.01, 3.02, 3.16, 3.17, 3.17]}, "by_charge": {"-1": {"nearest_atoms_Å": {"Te": [2.7, 2.71, 2.75, 2.76, 3.08, 3.15]}, "guest_off_its_site_Å": 0.2, "largest_move_of_a_host_atom_Å": 0.44, "the_cell's_moment_μB": 0, "highest_filled_orbital": {"eV": -0.17, "percent_on_the_guest": 25}, "lowest_empty_orbital": {"eV": 0.22, "percent_on_the_guest": 31}}, "-3": {"nearest_atoms_Å": {"Te": [2.63, 2.65, 2.69, 3.66], "Sb": [2.75, 2.83]}, "guest_off_its_site_Å": 1.66, "largest_move_of_a_host_atom_Å": 0.27, "the_cell's_moment_μB": 0, "highest_filled_orbital": {"eV": -0.29, "percent_on_the_guest": 2}, "lowest_empty_orbital": {"eV": 0.42, "percent_on_the_guest": 3}}}}, "HSE06": {"moments_and_shares": "Hirshfeld's and Voronoi's, in our DFT code", "nearest_atoms_of_the_replaced_atom_Å": {"Te": [2.97, 3.0, 3.0, 3.15, 3.16, 3.16]}, "by_charge": {"-1": {"nearest_atoms_Å": {"Te": [2.67, 2.68, 2.69, 2.7, 3.22, 3.29]}, "guest_off_its_site_Å": 0.21, "largest_move_of_a_host_atom_Å": 0.47, "the_cell's_moment_μB": 0, "highest_filled_orbital": {"eV": -0.23, "percent_on_the_guest": 4}, "lowest_empty_orbital": {"eV": 0.63, "percent_on_the_guest": 13}}, "-3": {"nearest_atoms_Å": {"Te": [2.63, 2.66, 2.7, 3.63], "Sb": [2.75, 2.83]}, "guest_off_its_site_Å": 1.66, "largest_move_of_a_host_atom_Å": 0.27, "the_cell's_moment_μB": 0, "highest_filled_orbital": {"eV": -0.29, "percent_on_the_guest": 1}, "lowest_empty_orbital": {"eV": 0.69, "percent_on_the_guest": 2}}}}, "DD-RSH-CAM": {"moments_and_shares": "Hirshfeld's and Voronoi's, in our DFT code", "nearest_atoms_of_the_replaced_atom_Å": {"Te": [2.97, 3.0, 3.01, 3.16, 3.17, 3.17]}, "by_charge": {"-1": {"nearest_atoms_Å": {"Te": [2.68, 2.69, 2.72, 2.73, 3.22, 3.22]}, "guest_off_its_site_Å": 0.22, "largest_move_of_a_host_atom_Å": 0.48, "the_cell's_moment_μB": 0, "highest_filled_orbital": {"eV": -0.26, "percent_on_the_guest": 3}, "lowest_empty_orbital": {"eV": 0.4, "percent_on_the_guest": 14}}, "-2": {"nearest_atoms_Å": {"Te": [2.77, 2.79, 2.9, 2.91, 2.91, 3.17]}, "guest_off_its_site_Å": 0.09, "largest_move_of_a_host_atom_Å": 0.31, "the_cell's_moment_μB": 1, "moment_on_the_guest_μB": 0.46, "highest_filled_orbital": {"eV": -0.19, "percent_on_the_guest": 9}, "lowest_empty_orbital": {"eV": 0.5, "percent_on_the_guest": 4}}, "-3": {"nearest_atoms_Å": {"Te": [2.64, 2.66, 2.71, 3.63], "Sb": [2.76, 2.83]}, "guest_off_its_site_Å": 1.66, "largest_move_of_a_host_atom_Å": 0.26, "the_cell's_moment_μB": 0, "highest_filled_orbital": {"eV": -0.29, "percent_on_the_guest": 1}, "lowest_empty_orbital": {"eV": 0.51, "percent_on_the_guest": 1}}}}}, "structure": {"host": {"relaxed_in": "r²SCAN+rVV10", "relaxed_by": "our DFT code", "cell": {"a": 4.286, "c": 30.922}, "sites": [["Sb", "6c", 0, 0, 0.3973], ["Te", "3a", 0, 0, 0], ["Te", "6c", 0, 0, 0.2145]], "starting_structure": "a measured one from the Crystallography Open Database"}, "defect_in_r²SCAN+rVV10": {"supercell_vectors_Å": [[10.716, -3.712, 0.0], [-4.286, 2.475, -10.307], [0.0, 14.849, 0.0]], "the_16_nearest_atoms_from_the_guest_by_charge_Å": {"-1": [["Te", 1.84, -1.13, 1.62], ["Te", -1.86, -1.16, 1.59], ["Te", -1.94, 1.08, -1.62], ["Te", 1.97, 1.07, -1.61], ["Te", -0.03, 2.42, 1.89], ["Te", 0.01, -2.54, -1.86], ["Sb", -4.2, -0.05, 0.14], ["Sb", 2.07, 3.66, 0.29], ["Sb", -2.11, 3.66, 0.32], ["Sb", 4.23, -0.02, 0.2], ["Sb", -2.11, -3.74, 0.13], ["Sb", 2.14, -3.75, 0.14], ["Sb", 0.03, 2.42, -3.76], ["Sb", 2.16, -1.3, -3.76], ["Sb", -2.15, -1.29, -3.8], ["Te", 0.0, 4.87, -1.77]], "-3": [["Te", -0.66, 0.44, -2.5], ["Te", -0.68, -2.09, 1.49], ["Te", 1.51, 1.7, 1.45], ["Sb", -2.62, -0.8, -0.22], ["Sb", -0.6, 2.75, -0.19], ["Te", -2.89, 1.71, 1.45], ["Te", 3.49, -1.98, 1.3], ["Te", 1.43, -3.21, -2.34], ["Te", 3.53, 0.42, -2.31], ["Te", -0.73, 0.46, 4.32], ["Sb", -0.7, -4.45, -0.32], ["Sb", 3.54, 2.87, -0.35], ["Sb", -0.69, -2.05, -4.32], ["Sb", 1.5, 1.67, -4.32], ["Te", -2.85, -3.23, -2.29], ["Te", 1.42, 4.13, -2.32]]}}}, "notes": {"on all the methods": ["Charges from +1 to −3 were calculated, in a supercell of 50 atoms whose images lie 11.3 Å apart. There, at one mean-value k-point, away from Γ, VASP relaxed 78 defect structures with PBEsol, and then, with r²SCAN+rVV10, the best at each charge that the defect held. A relaxation stops, often at its first step in the second functional, once it is predicted to gain under 4 meV more in the first or 8 meV in the second (16 after its first step), and that gain is counted. One that runs out of steps may have up to 50 meV left. The size correction (after Kumagai and Oba) uses a static permittivity of 32 to over 200 by axis. Across a direct gap of only 0.29 eV that permittivity may be too large, and so the correction too small. It may also be unconverged. Of the structures in PBEsol, 44 began from random distortions, at charges of +1, 0, −1, −2 and −3, and two of these came to no usable end. Where PBEsol left other forms near the best there, the lowest few were relaxed in r²SCAN+rVV10 too. Last, four in PBEsol began from the best structure of a nearby charge. That stage, with its finds carried to nearby charges, lowered the first supercell's own state by 0.20 eV at −3. Since the first supercell's size can decide between close structures, two more of them, at charges of −1 and −3, were relaxed in r²SCAN+rVV10 in a larger one too. No clearly lower state came of that.", "Only the nearest neighbours are listed, so longer bonds may be left out.", "Every value leaves out spin–orbit coupling, which in r²SCAN+rVV10 narrows the host's gap by 0.16 eV (59%).", "The host was relaxed with its symmetry kept. On a coarser k-mesh that both codes took, VASP's gap with the supercell's PAW files differs from our DFT code's in HSE06 by −0.080 eV (−18.4%), and in DD-RSH-CAM by −0.078 eV (−27.9%). The conduction-band bottom is set by our DFT code's gap, so depths below it from VASP's cells would change by as much against VASP's own.", "DD-RSH-CAM's share of exact exchange comes from the electronic permittivity in r²SCAN, and wasn't made self-consistent. Fitted to the screening in the random-phase approximation on r²SCAN's bands, its inverse range is 1.18 Å⁻¹.", "Spin–orbit coupling closes the host's gap in r²SCAN, or nearly does, and may invert its bands, so that gap's change may understate how far the edges move.", "The search can still miss a lower structure. In 91 settled defects of a random sample, twelve further random starting structures at each charge that they held lowered the least energy at some Fermi level by over 0.1 eV in 11, in r²SCAN's first supercell. The median of those falls was 0.4 eV (17% of the gap), and the largest 1.9 eV. Counting unstable charges too, 27 of 424 states fell by over 0.1 eV. This record's values include no such further random structures.", "At a charge of −3, the stage with random starts replaced the search's earlier state, for a gain of under 0.5 eV. That earlier state may not have gone on to any larger supercell or hybrid, where it could be the lower. ", "To scale any error here, 0.1 eV is 23% of this crystal's gap in HSE06. The tests and other runs of ours that the methods' notes cite mostly used earlier builds of the programs."], "on r²SCAN+rVV10": ["Aligned by the mean electrostatic potential, HSE06's valence-band top lies 0.16 eV below r²SCAN+rVV10's, and its conduction-band bottom 0.02 eV above r²SCAN+rVV10's, whose gap is 0.26 eV with the supercell's settings. Unless it is said below, a deep level stays put while those edges move, so its depth changes by that edge's shift.", "With r²SCAN+rVV10, VASP also relaxed the states that are stable or nearly so in a larger supercell, of 95 atoms whose images lie 14.9 Å apart, and corrected them likewise. That changed their energies by +0.08 eV at 0, +0.08 eV at −1, +0.09 eV at −2 and +0.24 eV at −3. In that cell they and the perfect crystal were last relaxed with four k-points in place of one, which by itself changed their energies by up to 0.14 eV, except that a state with a trapped or a widely spread carrier kept one, and takes that change from a state without it. The results include those changes, while the structures and the relaxation that follows a capture are the first cell's. Any other charge takes the change of the nearest one that was repeated. Counting from the valence-band top, the first cell alone gave (0/−1) not settled; (−1/−3) at 0.18 eV. A still larger cell might move the formation energy by up to as much again, either way.", "The level (0/−1) isn't settled: at a charge of 0, its hole might trap itself in so polar a crystal, and no distortion that would trap it was calculated. The level (−1/−3) takes more than one electron at once, but there the charge −2 lies 0.02 eV higher, so near that a negative U isn't shown. It isn't known whether the defect can turn positive.", "At a charge of −1, it has 6 Te at 2.70 to 3.15 Å, where Sb had 6 Te at 3.00 to 3.17 Å. At a charge of −3, it has 3 Te at 2.63 to 2.69 Å and 2 Sb at 2.75 to 2.83 Å, where Sb had 6 Te at 3.00 to 3.17 Å (of which 3 Te are now 4.23 Å away), and lies 1.7 Å off the site.", "At a charge of −3 the defect can capture a hole from the valence-band top, which frees 0.24 eV. Its luminescence isn't settled, since with the atoms held the charge of −2 didn't stay on the defect, so these numbers are only for information. The atoms then rearrange, by 19.3 amu^½ Å in mass-weighted distance, and give 0.20 eV to phonons, so the emission peaks at 0.04 eV. An atom moves by 1.5 Å or more, even to the nearest copy of the final structure. By the forces that set off that motion, the phonons' mean energy is 2 meV, and so the Huang–Rhys factor is 84. That makes the band 0.05 eV wide at half its height in the cold, and 0.24 eV at 300 K. The two states' parabolas cross 0.00 eV up, which is the classical barrier to capture without light. Any error in HSE06's gap passes into these energies. This capture is at the level (−2/−3), 0.24 eV above the valence-band top and 0.19 eV below the conduction-band bottom. That isn't among the levels above, since the state at a charge of −2 misses being stable by 0.02 eV where it comes nearest. In that state, with one unpaired electron and 45% of the atoms' spin on one Pd, it has 6 Te at 2.75 to 3.12 Å, where Sb had 6 Te at 3.00 to 3.17 Å.", "Where Pd has a partly filled d or f shell, its levels are less sure, since r²SCAN misplaces such a shell. The spin isn't settled, since in the first supercell, with two unpaired electrons the charge of −1 lies only about 0.08 eV higher than with none. That near the conduction-band bottom, and at so high a charge, (−1/−3) may not lie in the gap at all, given the error of the correction for the cell's size. No sure result came of the search for a distortion that traps a hole at a charge of −3, so a lower state at a charge of −2 may have been missed.", "These further numbers aren't settled. By r²SCAN+rVV10's own states, at +1, 0, −1, −2 and −3, (0/−1) lies 0.14 eV inside the valence band. A carrier in a wide orbital is counted from its band edge there, and moves with it from r²SCAN to HSE06. The energy of so spread a hole depends on the cell. At its one k-point, the perfect crystal's highest filled level lies 0.30 eV below the valence-band top.", "These numbers aren't settled, and are only for information. With the Fermi level at the valence-band top, the formation energy came out at 1.01 eV or less at a charge of 0. A bound isn't a run's energy, but that of the next charge with a weakly bound carrier added.", "With the Fermi level at the valence-band top, the formation energy is 1.34 eV at a charge of +1. By these runs that charge is never stable, and in a larger cell the defect may not keep it.", "The chemical potentials rest on energies at 0 K in r²SCAN+rVV10, by our DFT code, of the elements, the host and any competing phases, each relaxed within its symmetry and searched for lower magnetic states in small cells. Those phases were picked from lists of known and predicted crystals by earlier calculations and learned potentials' estimates, so one may have been missed. Unmeasured cells that seem to be only the host with a little of the guest weren't counted."], "on HSE06": ["Our DFT code then relaxed the perfect cell and six of the defect's structures in HSE06, on the same lattice but without dispersion forces. The perfect cell's atoms moved by up to 0.04 Å, which gained 0.04 eV, and the defect's structures were given the same moves beforehand. The valence-band top and the gap of 0.47 eV are HSE06's by our DFT code for the crystal's own cell, whose atoms were relaxed likewise, but on a k-mesh and with its symmetry kept. That widened the gap by 0.04 eV.", "At each structure's end our DFT code searched for a lower electronic state, with the net spin free. The atoms were held in that search, so it can miss a state that is lower only once they have moved. For the states that count it found none more than 0.03 eV lower.", "With r²SCAN+rVV10, VASP also relaxed the states that are stable or nearly so in a larger supercell, of 95 atoms whose images lie 14.9 Å apart, and corrected them likewise. That changed their energies by +0.08 eV at 0, +0.08 eV at −1, +0.09 eV at −2 and +0.24 eV at −3. In that cell they and the perfect crystal were last relaxed with four k-points in place of one, which by itself changed their energies by up to 0.14 eV, except that a state with a trapped or a widely spread carrier kept one, and takes that change from a state without it. HSE06 wasn't run in that cell, and its energies at those charges are given the same changes. Any other charge takes the change of the nearest one that was repeated.", "As the Fermi level rises through the gap, the defect's charge goes from 0 to −1, then −3. (0/−1) isn't settled: at a charge of 0, its hole might trap itself in so polar a crystal, and no distortion that would trap it was calculated. (−1/−3) lies 0.25 eV above the valence-band top and 0.22 eV below the conduction-band bottom. It takes more than one electron at once, but there the charge −2 lies 0.09 eV higher, so near that a negative U isn't shown. It isn't known whether the defect can turn positive.", "Counting from the valence-band top, the study from r²SCAN+rVV10's energies, in HSE06's gap of 0.43 eV on r²SCAN's structure, has (0/−1) not settled; (−1/−3) at 0.26 eV.", "At a charge of −1, it has 5 Te at 2.67 to 3.22 Å, where Sb had 6 Te at 2.99 to 3.16 Å (of which 1 Te is now 3.29 Å away). At a charge of −3, it has 3 Te at 2.63 to 2.70 Å and 2 Sb at 2.75 to 2.83 Å, where Sb had 6 Te at 2.99 to 3.16 Å (of which 3 Te are now 4.24 to 4.27 Å away), and lies 1.7 Å off the site.", "At a charge of +1 it can rearrange, but the best such structure that was found misses being stable by 0.25 eV where it comes nearest: it has 6 Te at 2.71 to 2.82 Å, where Sb had 6 Te at 2.99 to 3.16 Å, and lies 0.4 Å off the site.", "The defect's own relaxation in HSE06 gained 0.02 eV at +1, 0.02 eV at 0, 0.08 eV at −1, 0.05 eV at −2 and 0.03 eV at −3.", "The following capture's numbers are only for information, and aren't settled, since one of its two states isn't counted as stable. At a charge of −2 the defect can capture an electron from the conduction-band bottom, which frees 0.31 eV. The atoms then rearrange, by 19.0 amu^½ Å in mass-weighted distance, and give 0.56 eV to phonons, which is more than that, so it gives off no light. Of that relaxation, 0.09 eV is the correction for the cell's size, mostly for the ions' polarisation beyond it. The motion and its forces are only those within the cell. An atom moves by 1.5 Å or more, even to the nearest copy of the final structure. By the forces that set off that motion, the phonons' mean energy is 5 meV, and so the Huang–Rhys factor is 110. The two states' parabolas cross 0.03 eV up, which is the classical barrier to capture without light. Any error in HSE06's gap passes into these energies. This capture is at the level (−2/−3), 0.16 eV above the valence-band top and 0.31 eV below the conduction-band bottom. That isn't among the levels above, since the state at a charge of −2 misses being stable by 0.09 eV where it comes nearest. In that state, with one unpaired electron and 40% of the atoms' spin on one Pd, it has 6 Te at 2.76 to 3.21 Å, where Sb had 6 Te at 2.99 to 3.16 Å.", "Where Pd has a partly filled d or f shell, its levels are less sure, since its starting structures and spins come from semilocal functionals, and a hybrid too can misplace such a shell. That near the conduction-band bottom, and at so high a charge, (−1/−3) may not lie in the gap at all, given the error of the correction for the cell's size. No sure result came of the search for a distortion that traps a hole at a charge of −3, so a lower state at a charge of −2 may have been missed.", "These further numbers aren't settled. By HSE06's own states, at +1, 0, −1, −2 and −3, (0/−1) lies 0.14 eV inside the valence band."], "on DD-RSH-CAM": ["Our DFT code then relaxed the perfect cell and six of the defect's structures in DD-RSH-CAM, on the same lattice but without dispersion forces. The perfect cell's atoms moved by up to 0.01 Å, which gained 0.00 eV, and the defect's structures were given the same moves beforehand. The valence-band top and the gap of 0.28 eV are DD-RSH-CAM's by our DFT code for the crystal's own cell, whose atoms were relaxed likewise, but on a k-mesh and with its symmetry kept. That hardly changed the gap. DD-RSH-CAM's share of exact exchange falls from 100% at short range to 3% at long range, which is the inverse of the crystal's electronic permittivity, and is half way between at 0.4 Å.", "At each structure's end our DFT code searched for a lower electronic state, with the net spin free. The atoms were held in that search, so it can miss a state that is lower only once they have moved. For the states that count it found none more than 0.03 eV lower.", "With r²SCAN+rVV10, VASP also relaxed the states that are stable or nearly so in a larger supercell, of 95 atoms whose images lie 14.9 Å apart, and corrected them likewise. That changed their energies by +0.08 eV at 0, +0.08 eV at −1, +0.09 eV at −2 and +0.24 eV at −3. In that cell they and the perfect crystal were last relaxed with four k-points in place of one, which by itself changed their energies by up to 0.14 eV, except that a state with a trapped or a widely spread carrier kept one, and takes that change from a state without it. DD-RSH-CAM wasn't run in that cell, and its energies at those charges are given the same changes. Any other charge takes the change of the nearest one that was repeated.", "As the Fermi level rises through the gap, the defect's charge goes from 0 to −1, then −2, then −3. (0/−1) isn't settled: at a charge of 0, its hole might trap itself in so polar a crystal, and no distortion that would trap it was calculated. (−1/−2) lies 0.14 eV above the valence-band top and 0.14 eV below the conduction-band bottom. (−2/−3) lies 0.19 eV above the valence-band top and 0.09 eV below the conduction-band bottom. It isn't known whether the defect can turn positive.", "Counting from the valence-band top, the study from r²SCAN+rVV10's energies, in HSE06's gap of 0.4 eV, has (0/−1) not settled; (−1/−3) at 0.26 eV. That puts (−1/−3) 0.17 eV below HSE06's conduction-band bottom.", "At a charge of −1, it has 6 Te at 2.68 to 3.22 Å, where Sb had 6 Te at 2.99 to 3.17 Å. At a charge of −2, with one unpaired electron and 46% of the atoms' spin on one Pd, it has 6 Te at 2.77 to 3.17 Å, where Sb had 6 Te at 2.99 to 3.17 Å. At a charge of −3, it has 3 Te at 2.64 to 2.71 Å and 2 Sb at 2.76 to 2.83 Å, where Sb had 6 Te at 2.99 to 3.17 Å (of which 3 Te are now 4.26 Å away), and lies 1.7 Å off the site.", "The defect's own relaxation in DD-RSH-CAM gained 0.01 eV at +1, 0.01 eV at 0, 0.04 eV at −1, 0.04 eV at −2 and 0.02 eV at −3.", "Where Pd has a partly filled d or f shell, its levels are less sure, since its starting structures and spins come from semilocal functionals, and a hybrid too can misplace such a shell. That near the conduction-band bottom, and at so high a charge, (−1/−2) and (−2/−3) may not lie in the gap at all, given the error of the correction for the cell's size. No sure result came of the search for a distortion that traps a hole at a charge of −3, so a lower state at a charge of −2 may have been missed.", "These further numbers aren't settled. By DD-RSH-CAM's own states, at +1, 0, −1, −2 and −3, (0/−1) lies 0.22 eV inside the valence band. The energy of so spread a hole depends on the cell. At its one k-point, the perfect crystal's highest filled level lies 0.30 eV below the valence-band top, and the hole gains up to 0.05 eV by exchange with itself.", "The charge −2 is stable by only 0.02 eV, which is within this method's error, so it may not be stable at all."]}, "run_times": ["HSE06 single point, with a search for lower states, in our DFT code, 2 runs (50 atoms): 321 to 589 s each on 8 vCPUs (Intel Xeon).", "HSE06 relaxation, with a search for lower states, in our DFT code, 7 runs (50 atoms): 446 to 4,537 s each on 8 vCPUs (AMD EPYC, Intel Xeon).", "HSE06 band edges of the host in our DFT code, 2 runs (5 atoms): 14 to 17 s each on 16 vCPUs (AMD EPYC, Intel Xeon).", "HSE06 relaxation of the host's own cell in our DFT code (5 atoms): 22 s on 8 vCPUs (Intel Xeon).", "DD-RSH-CAM single point, with a search for lower states, in our DFT code (50 atoms): 626 s on 8 vCPUs (Intel Xeon).", "DD-RSH-CAM relaxation, with a search for lower states, in our DFT code, 7 runs (50 atoms): 430 to 1,188 s each on 8 vCPUs (AMD EPYC, Intel Xeon).", "DD-RSH-CAM band edges of the host in our DFT code, 2 runs (5 atoms): 16 to 19 s each on 16 vCPUs (AMD EPYC, Intel Xeon).", "DD-RSH-CAM relaxation of the host's own cell in our DFT code (5 atoms): 43 s on 8 vCPUs (Intel Xeon).", "HSE06 single point of a reference in our DFT code, 2 runs (1 to 2 atoms): 12 to 64 s each on 8 vCPUs (AMD EPYC, Intel Xeon).", "r²SCAN+rVV10 single point, with a search for lower states, in our DFT code, 3 runs (50 atoms): 101 to 142 s each on 8 vCPUs (Intel Xeon).", "r²SCAN+rVV10 single point of a reference in our DFT code, 2 runs (1 to 2 atoms): 4 to 18 s each on 8 vCPUs (Intel Xeon)."]}